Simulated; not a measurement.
{"formula": "BaLaAgSe2S", "space_group": "Cmcm", "property": "Bader charges", "method": {"name": "r²SCAN+rVV10, with Bader's analysis of the density", "program": "our DFT code", "known_error": "In our tests on over 100 crystals, our DFT code's and VASP's mean charges of an element differed by 0.01 e in the median, and by about 0.3 e at most, in perchlorates, where our DFT code's match a calculation with all the electrons."}, "notes": ["A Bader charge is not an oxidation state: in a salt it's usually smaller, and in an alloy it also counts how the atoms share the space.", "Our own script averages the atoms' charges, and gives any maximum of the density on a bond between two like atoms of a non-metal or metalloid to those atoms.", "The remaining notes are on the crystal's structure and ground state.", "r²SCAN+rVV10 puts Cu's and Ag's filled d levels too high, so such a compound's gap is typically 0.6 to 1.1 eV too narrow, and can close."], "values": {"mean_charges_e": {"Ag": 0.17, "Ba": 1.48, "La": 1.84, "Se": -1.16, "S": -1.17}, "mean_basin_volumes_Å3": {"Ag": 20.6, "Ba": 27.1, "La": 21.1, "Se": 34.2, "S": 27.2}}, "structure": {"cell": {"a": 4.343, "b": 14.02, "c": 10.804}, "sites": [["Ag", "4c", 0, 0.4732, 0.25], ["Ba", "4c", 0, 0.7399, 0.25], ["La", "4a", 0, 0, 0], ["Se", "8f", 0, 0.3567, 0.0588], ["S", "4c", 0, 0.0755, 0.25]], "relaxed_in": "r²SCAN+rVV10", "starting_structure": "a calculated one from the Open Quantum Materials Database"}, "ground_state": {"method": "r²SCAN+rVV10", "program": "our DFT code", "energy_above_hull_meV_per_atom": 0, "magnetic_order": "none"}, "run_times": {"this_property": ["Our DFT code, r²SCAN+rVV10 single point with Bader charges (12 atoms, 144 k-points): 46 s on 4 vCPUs (AMD EPYC)."]}}